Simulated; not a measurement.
{"formula": "CaGa4", "space_group": "C2/m", "property": "electron–phonon coupling and superconductivity", "method": {"name": "Harmonic phonons and their coupling to the electrons by linear response in r²SCAN, without spin–orbit coupling, and then the isotropic Eliashberg equations, with an assumed μ* of 0.13, the conventional value (arXiv:cond-mat/9604124), which we take at the phonons' root mean square energy", "program": "dft", "known_error": "In our tests on 39 superconductors it gave 0.3 to 5.5 times the measured transition temperature, and typically 1.3 times, on 20 its λ was typically 1.5 times the value inferred from experiment, and a few metals that hardly superconduct, or don't, got transitions of up to 12 K."}, "notes": ["The mesh of phonons stands for a supercell 12 Å wide. The electrons' smearing of 0.4 eV, with which the phonons were calculated, can hide a weak charge-density wave. For the sums over the Fermi surface, the phonons and their coupling were interpolated onto a much denser mesh.", "The anisotropic transition temperature is from equations that let the gap vary over the Fermi surface, and follow the density of states away from the Fermi level.", "A transition temperature of zero means that none was found down to 0.1 K."], "structure": {"cell": {"a": 6.146, "b": 6.092, "c": 6.07, "beta": 119.13}, "sites": [["Ca", "2a", 0, 0, 0], ["Ga", "4h", 0, 0.2313, 0.5], ["Ga", "4i", 0.4049, 0, 0.7689]], "relaxed_in": "r²SCAN", "starting_structure": "a calculated one from the Materials Project"}, "values": {"electron_phonon_coupling_lambda": 0.37, "lambda_by_the_element_that_moves": {"Ca": 0.06, "Ga": 0.31}, "three_lowest_branches_share_of_lambda_percent": 45, "most_strongly_coupled_share_of_the_zone_that_gives_half_of_lambda_percent": 19, "superconducting_temperature_K": 0.0, "superconducting_temperature_at_other_mu_star_K": {"0.10": 0.23, "0.16": 0}, "superconducting_temperature_anisotropic_K": 0.12, "sommerfeld_coefficient_with_phonon_enhancement_mJ_per_K2_per_mol_of_formula_units": 2.4, "states_of_both_spins_at_fermi_level_per_eV_per_atom": 0.15, "plasma_energy_eV": 3.3, "root_mean_square_fermi_speed_1e6_m_per_s": 0.74, "coupling_weighted_logarithmic_mean_phonon_energy_meV": 10, "coupling_weighted_root_mean_square_phonon_energy_meV": 14, "lambda_times_mean_square_phonon_energy_meV2": 75, "phonon_energy_below_which_half_of_lambda_lies_meV": 9.4, "highest_phonon_energy_meV": 32}, "ground_state": {"method": "r²SCAN", "program": "dft", "energy_above_hull_meV_per_atom": 0, "magnetic_order": "none"}, "notes_on_the_results": {"notes": ["With an eighth of the points on the mesh for the Fermi surface, λ comes out 5% lower. The density of states on the mesh for the Fermi surface is 5% above the converged one, so λ is probably about as much too high. The figure that is given for the states at the Fermi level is the converged one, and not the mesh's. The phonons' own mesh wasn't refined. At q = (0, 1, 0), q = (0.5, 0.5, 0), q = (0.5, 0.5, −0.5) and q = (1, 0, −0.5) in the reciprocal axes of the cell that is given, where a distortion would double the primitive cell, the phonons are merely interpolated, so an instability there could be missed."]}, "run_times": {"this_property": ["r²SCAN single point (5 atoms, 96 k-points): 5 s on 4 vCPUs (AMD EPYC).", "r²SCAN relaxation, 2 runs (5 atoms, 4 steps): 7 s (384 k-points) and 15 s (864 k-points) on 16 vCPUs (AMD EPYC).", "r²SCAN DFPT electron–phonon coupling with its ground state, Boltzmann resistivity and Eliashberg equations (5 atoms, 486 k-points, 18-point q-mesh, 9,216-point fine k- and q-mesh): 32 min on 60 vCPUs (Intel Xeon).", "Together these used 32 vCPU-hours."]}}